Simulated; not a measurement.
{"formula": "La3FeO7", "space_group": "Cmcm", "property": "orbital make-up of the electronic states", "method": {"name": "r²SCAN+U (U = 2.5 eV on Fe), with Löwdin's projections of the states", "program": "our DFT code", "known_error": "In our tests on eleven compounds of Cr to Ni, VASP's U, which acts on other orbitals than our DFT code's, gave the d states 1 to 9 points more of the valence edge, in one made the lowest empty state another band's, and moved the d states' centre up by up to 0.4 eV and the anion's p down by up to 0.6 in the five where those were compared, while another choice of orbitals often changes a share by 10 to 60% of itself."}, "notes": ["Our DFT code projects the states on free atoms' orbitals, made orthogonal by Löwdin's method, and our own script averages over energy, so counts and shares are approximate.", "A shell's centre is the mean energy of the middle 80% of its filled states, over all its element's atoms, and its marks are the means around their 10% and 90% points. Its count includes its share of the bonds, so a formally empty shell has one too.", "What a shell has below the lowest energy that is counted, as in the 2s bands of N, O and F, is left out, so its count can be short.", "Energies are from the Fermi level, and states are counted down to −12 eV. A shell may have gaps between its marks, so its centre is a mean and needn't be a level. Weight in a distant band can pull a mark far out, and the centre too.", "The U lowers the filled states of the shell that it acts on and raises the empty ones, so these figures depend on its size.", "Densities of states are of both spins, and are converged to about 5%, except beside narrow peaks and in dips. Those at the Fermi level are averaged over about 0.1 eV, so beside a steep edge they take in its tail.", "The rest of the states lies in shells that aren't named, such as most elements' outer s, or in no orbital, as between the atoms. Most metals' empty p shells aren't projected on, so their neighbours' counts and shares take in part of that weight.", "The d shell of La is wide enough to take in part of the neighbours' states, so its weight in the filled states and at the Fermi level can be too high.", "The f shell of La is empty in the free atom, so its count is mixed in from other states, and its weight in the filled states and at the Fermi level depends much on the projection.", "The remaining notes are on the crystal's structure and ground state.", "r²SCAN+U can choose the wrong magnetic order, or give one to a crystal that really has none."], "caution": "The crystal's structure or ground state is in some doubt; see the notes after the results.", "values": {"filled_shells": {"La 5d": {"electrons_per_atom": 1.1, "centre_eV": -2.19, "lower_mark_eV": -3.7, "upper_mark_eV": -0.9}, "La 4f": {"electrons_per_atom": 0.2, "centre_eV": -1.24, "lower_mark_eV": -2.9, "upper_mark_eV": -0.4}, "Fe 3d": {"electrons_per_atom": 5.6, "centre_eV": -5.36, "lower_mark_eV": -6.5, "upper_mark_eV": -2.1}, "O 2p": {"electrons_per_atom": 4.8, "centre_eV": -1.74, "lower_mark_eV": -3.9, "upper_mark_eV": -0.4}}, "states_at_the_fermi_level_per_eV_per_atom": 0.21, "mean_states_per_eV_per_atom_in_ranges_from_the_fermi_level": {"−1.5 to 0 eV": 1.12, "−0.3 to 0 eV": 0.55, "0 to 0.3 eV": 0.083, "0 to 1.5 eV": 0.051}, "shares_at_the_fermi_level_percent": {"O 2p": 88, "Fe 3d": 4, "La 4f": 2, "La 5d": 1, "the rest": 4}, "states_at_the_fermi_level_per_eV_per_atom_of_its_element": {"La 5d": 0.011, "La 4f": 0.018, "Fe 3d": 0.11, "O 2p": 0.29}}, "structure": {"cell": {"a": 11.216, "b": 7.284, "c": 7.57}, "sites": [["La", "4a", 0, 0, 0], ["La", "8g", 0.2144, 0.3305, 0.25], ["Fe", "4b", 0, 0.5, 0], ["O", "4c", 0, 0.4233, 0.25], ["O", "8g", 0.1303, 0.0363, 0.25], ["O", "16h", 0.1192, 0.3244, 0.5403]], "relaxed_in": "r²SCAN+U (U = 2.5 eV on Fe)", "starting_structure": "a guess, made by putting other elements into another crystal's structure, and relaxing or resizing it with learned potentials"}, "ground_state": {"method": "r²SCAN+U", "program": "our DFT code", "energy_above_hull_meV_per_atom": 99, "magnetic_order": "ferromagnetic", "kind_of_order_is_decided_in_this_method": false}, "notes_on_the_results": {"notes": ["Within 1.5 eV of the Fermi level the density of states, per eV and atom and averaged over about 0.1 eV, is highest (1.50) at −0.75 eV. It stays above half of that from −2.73 to −0.33 eV, which reaches beyond those 1.5 eV. Within 1.5 eV of the Fermi level it is lowest (0.009) at +0.90 eV.", "The remaining notes are on the crystal's structure and ground state.", "The magnetic order is undecided, since the lowest states are too close to rank with confidence.", "The electrons with a U may settle in several states, and this is the lowest that a search found in this cell.", "The crystal comes out as a metal with its U, which suits insulators: a U favours moments, and an order of charges or orbitals that would open a gap can be missed."]}, "run_times": {"this_property": ["Our DFT code, r²SCAN+U single point with density of states (22 atoms, 180 k-points, 1,089-point k-mesh for the density of states, spin-polarised): 1.9 min on 16 vCPUs (AMD EPYC)."]}}